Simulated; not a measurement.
{"formula": "Sr6AsP2N", "space_group": "P2_1/c", "property": "Bader charges", "method": {"name": "r²SCAN+rVV10, with Bader's analysis of the density", "program": "our DFT code", "known_error": "In our tests on over 100 crystals, our DFT code's and VASP's mean charges of an element differed by 0.01 e in the median, and by about 0.3 e at most, in perchlorates, where our DFT code's match a calculation with all the electrons."}, "notes": ["A Bader charge is not an oxidation state: in a salt it's usually smaller, and in an alloy it also counts how the atoms share the space.", "Our own script averages the atoms' charges, and gives any maximum of the density on a bond between two like atoms of a non-metal or metalloid to those atoms.", "The remaining notes are on the crystal's structure and ground state.", "The gap in r²SCAN+rVV10 is typically 20 to 30% too narrow, by our tests."], "structure": {"cell": {"a": 7.272, "b": 7.76, "c": 12.716, "beta": 124.73}, "sites": [["Sr", "4e", 0.138, 0.0638, 0.269], ["Sr", "4e", 0.2705, 0.6736, 0.0619], ["Sr", "4e", 0.4021, 0.2073, 0.0714], ["As", "2a", 0, 0, 0], ["P", "4e", 0.2716, 0.0737, 0.7481], ["N", "2d", 0.5, 0, 0.5]], "relaxed_in": "r²SCAN+rVV10", "starting_structure": "a calculated one from the Alexandria database"}, "values": {"mean_charges_e": {"Sr": 1.37, "As": -2.03, "P": -2.08, "N": -2.05}, "mean_basin_volumes_Å3": {"Sr": 21.9, "As": 44.8, "P": 47.4, "N": 24.0}}, "ground_state": {"method": "r²SCAN+rVV10", "program": "our DFT code", "energy_above_hull_meV_per_atom": 73, "magnetic_order": "none"}, "run_times": {"this_property": ["Our DFT code, r²SCAN+rVV10 single point with Bader charges (20 atoms, 72 k-points): 20 s on 16 vCPUs (AMD EPYC)."]}}